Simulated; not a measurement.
{"material": "amorphous Al₄₉Hf₃₈Zr₁₃ oxide", "family": "amorphous high-κ oxides", "design": {"base": "Al", "second": "Hf", "second_percent": 38, "third": "Zr", "third_percent": 13, "fourth": null, "fourth_percent": 0, "nitrogen": 0}, "nominal_atomic_percent": {"Al": 17.79, "Hf": 13.79, "O": 63.7, "Zr": 4.72}, "method": "One cell of this glass, which learned potentials quenched from the melt and DFT then relaxed. One cell's values scatter about the glass's. Springs kept the hot anions from pairing. So fast a quench leaves more disorder than a real glass has, and the composition may really crystallise or unmix. VASP then calculated the cells in r²SCAN+rVV10 at one k-point, without spin. A cell counts as relaxed if no force is over 0.15 eV/Å. A learned potential proposes how the ions follow a strain or a field, and directions in which it slides are pinned. That can leave one cell's modulus a fifth too high. The moduli are Voigt's averages, an upper bound. Neighbours are counted within 1.32 times the cation's usual distance to its three nearest anions, and their means are over the cations. The mean bond length averages each kind of bond's median. The formation energy is from the elements' crystals and molecules, whose runs had their own cutoff and k-meshes, with no correction. The electrons' responses are plain r²SCAN's. The spectrum is of independent electrons on a finer mesh, with the empty bands raised by HSE06's shift. Tauc's line is fitted where α is 30,000 to 200,000 per cm, and no gap is given where it ends well below the cells' lowest transitions. The index is at 633 nm, from ε∞ in a finite field, with that spectrum's dispersion.", "check_against_measurements": {"summary": "Against measurements on dense films and bulk glasses of oxides and oxynitrides, this method's mean error, and its root-mean-square error in a change, were: density 1% low and 5% (45 cases); Young's modulus 18% low and 21% (29 cases); index 1% high and 3% (34 cases); dielectric constant κ 3% low and 37% (76 cases); Tauc gap 13% low and 23% (31 cases, and 1 with no value). Over amorphous materials of all sorts, they were 1% high and 2% for 50 bond lengths, and 1% high and 13% for 53 coordination numbers. No formation energy or thermal conductivity was compared.", "properties": {"density": {"bar": "met", "least_change_taken_as_resolved": "12%"}, "Young's modulus": {"bar": "missed, with an error in a change of 21% (23% among films), against a bar of 11% and 64% for predicting no change", "least_change_taken_as_resolved": "26%"}, "refractive index": {"bar": "missed, with an error in a change of 4.1% among films, against a bar of 3.5% and 19% for predicting no change", "least_change_taken_as_resolved": "7%"}, "dielectric constant κ": {"bar": "missed, with an error in a change of 37% (45% among films), against a bar of 15% and 90% for predicting no change", "least_change_taken_as_resolved": "57%"}, "Tauc gap": {"bar": "missed, with an error in a change of 23%, against a bar of 9% and 39% for predicting no change", "least_change_taken_as_resolved": "26%"}, "mean bond length": {"bar": "missed, with an error in a change of 2.7% among films, against a bar of 2% and 22% for predicting no change", "least_change_taken_as_resolved": "4%"}, "mean coordination number": {"bar": "missed, with an error in a change of 13% (15% among films), against a bar of 10% and 69% for predicting no change", "least_change_taken_as_resolved": "17%"}}}, "atoms_in_the_cell": {"Al": 18, "Hf": 14, "O": 65, "Zr": 5}, "density_g_per_cm3": 6.293, "youngs_modulus_gpa": 150.086, "mean_coordination": 5.514, "mean_bond_length_angstrom": 1.984, "formation_energy_ev_per_atom": -3.487, "static_dielectric_constant": 15.511, "refractive_index": 1.935, "tauc_gap_ev": 5.307, "bulk_modulus_gpa": 133.54, "shear_modulus_gpa": 57.168, "electronic_dielectric_constant": 3.653, "hse06_gap_between_levels_at_gamma_ev": 4.988, "failures": [], "structure_from_the_learned_potential": {"cubic_cell_side_angstrom": 10.579, "positions_angstrom": {"Al": [[7.93, 0.974, 7.09], [9.759, 4.781, 9.951], [8.233, 6.225, 1.482], [3.856, 8.558, 10.392], [5.893, 9.782, 8.141], [8.296, 0.857, 1.978], [9.465, 5.784, 3.867], [6.19, 1.903, 10.01], [0.184, 10.125, 1.854], [9.412, 4.676, 6.961], [2.738, 9.455, 2.527], [5.477, 0.479, 1.705], [4.874, 2.555, 4.03], [7.923, 3.542, 1.77], [10.564, 2.343, 0.286], [6.742, 3.794, 7.837], [2.027, 4.844, 6.562], [7.006, 8.993, 0.241]], "Hf": [[7.656, 6.786, 8.848], [6.631, 5.34, 4.625], [10.331, 10.129, 4.734], [2.057, 7.184, 4.466], [0.727, 1.961, 7.892], [4.679, 6.541, 7.366], [5.299, 5.446, 0.541], [2.735, 1.068, 10.572], [7.251, 8.228, 5.703], [2.327, 4.293, 9.687], [9.401, 2.698, 4.761], [9.962, 9.906, 9.471], [5.37, 7.798, 2.713], [0.791, 7.161, 1.081]], "O": [[1.842, 0.281, 1.666], [6.253, 9.122, 4.107], [0.056, 4.117, 3.686], [7.053, 10.267, 1.422], [5.521, 5.857, 2.809], [5.873, 3.418, 9.277], [0.871, 5.641, 10.324], [1.955, 3.086, 6.55], [7.119, 7.608, 1.322], [0.427, 5.518, 7.195], [8.182, 8.8, 9.483], [4.727, 1.379, 0.371], [6.797, 10.224, 6.497], [8.928, 0.873, 5.481], [1.018, 9.018, 3.156], [7.145, 2.089, 0.959], [9.452, 0.72, 8.077], [0.575, 1.463, 4.428], [9.179, 8.934, 5.895], [2.431, 5.222, 4.884], [1.832, 6.125, 2.539], [1.759, 0.494, 6.933], [8.586, 6.782, 7.081], [6.328, 7.994, 7.612], [3.14, 5.094, 7.97], [0.752, 0.931, 9.748], [3.595, 4.463, 0.581], [0.257, 3.454, 9.296], [2.376, 8.349, 0.93], [6.711, 0.725, 8.762], [5.547, 9.194, 9.856], [7.416, 2.602, 6.804], [4.613, 7.259, 0.841], [4.527, 1.798, 5.607], [4.403, 9.672, 1.751], [8.996, 6.363, 10.352], [4.393, 9.824, 7.021], [3.591, 7.722, 8.77], [8.674, 4.665, 5.329], [9.36, 10.272, 2.991], [8.425, 4.682, 8.487], [7.97, 6.937, 4.353], [5.818, 6.104, 9.227], [3.006, 10.023, 9.51], [6.035, 5.005, 6.764], [10.046, 3.043, 6.724], [9.687, 0.846, 0.843], [0.085, 6.707, 4.837], [5.508, 1.083, 3.322], [5.527, 6.959, 5.4], [10.373, 8.926, 0.617], [1.508, 2.938, 1.042], [8.143, 4.974, 2.894], [2.626, 2.425, 9.069], [3.177, 10.46, 4.311], [6.149, 3.607, 3.961], [1.203, 8.853, 5.753], [8.494, 2.295, 2.999], [9.411, 3.649, 0.71], [9.798, 6.65, 2.265], [0.511, 8.665, 8.37], [3.546, 8.064, 3.488], [3.174, 2.858, 3.62], [7.149, 4.861, 0.773], [2.924, 7.284, 6.404]], "Zr": [[1.82, 4.152, 2.826], [2.574, 9.11, 7.567], [10.462, 7.535, 6.692], [5.065, 10.474, 5.089], [2.447, 1.588, 5.265]]}}, "structure_relaxed_by_dft": {"cubic_cell_side_angstrom": 10.574, "positions_angstrom": {"Al": [[7.923, 0.974, 7.097], [9.755, 4.769, 9.945], [8.232, 6.217, 1.48], [3.856, 8.563, 10.388], [5.899, 9.77, 8.139], [8.287, 0.851, 1.981], [9.462, 5.774, 3.866], [6.194, 1.899, 9.999], [0.181, 10.114, 1.861], [9.398, 4.716, 6.954], [2.738, 9.442, 2.516], [5.479, 0.478, 1.701], [4.864, 2.562, 4.019], [7.924, 3.533, 1.77], [10.564, 2.331, 0.289], [6.745, 3.783, 7.821], [2.026, 4.837, 6.552], [7.003, 8.981, 0.235]], "Hf": [[7.644, 6.76, 8.841], [6.635, 5.338, 4.619], [10.32, 10.117, 4.739], [2.048, 7.19, 4.461], [0.708, 1.962, 7.882], [4.671, 6.542, 7.372], [5.297, 5.458, 0.579], [2.727, 1.078, 10.57], [7.239, 8.229, 5.688], [2.325, 4.291, 9.669], [9.376, 2.697, 4.781], [9.952, 9.901, 9.471], [5.37, 7.809, 2.724], [0.785, 7.154, 1.076]], "O": [[1.837, 0.273, 1.67], [6.251, 9.142, 4.107], [0.046, 4.117, 3.686], [7.05, 10.249, 1.423], [5.514, 5.858, 2.788], [5.873, 3.403, 9.254], [0.869, 5.635, 10.314], [1.94, 3.083, 6.555], [7.115, 7.596, 1.316], [0.441, 5.517, 7.194], [8.181, 8.782, 9.476], [4.73, 1.371, 0.362], [6.808, 10.212, 6.494], [8.934, 0.861, 5.5], [1.017, 8.994, 3.149], [7.144, 2.082, 0.954], [9.44, 0.726, 8.083], [0.568, 1.46, 4.43], [9.168, 8.907, 5.889], [2.433, 5.224, 4.88], [1.822, 6.129, 2.541], [1.746, 0.494, 6.925], [8.609, 6.73, 7.084], [6.342, 7.987, 7.608], [3.151, 5.089, 7.951], [0.751, 0.926, 9.746], [3.584, 4.483, 0.572], [0.26, 3.445, 9.296], [2.377, 8.338, 0.927], [6.722, 0.721, 8.749], [5.546, 9.198, 9.848], [7.413, 2.599, 6.766], [4.616, 7.275, 0.847], [4.52, 1.815, 5.601], [4.405, 9.666, 1.751], [8.996, 6.353, 10.345], [4.404, 9.834, 7.029], [3.601, 7.723, 8.767], [8.665, 4.674, 5.321], [9.354, 10.266, 2.994], [8.418, 4.662, 8.491], [7.959, 6.934, 4.339], [5.806, 6.11, 9.244], [3.001, 10.019, 9.507], [6.069, 5.031, 6.774], [10.03, 3.069, 6.726], [9.68, 0.84, 0.845], [0.08, 6.702, 4.839], [5.491, 1.085, 3.317], [5.517, 6.963, 5.381], [10.371, 8.919, 0.616], [1.523, 2.92, 1.031], [8.134, 4.97, 2.894], [2.617, 2.422, 9.059], [3.171, 10.449, 4.325], [6.146, 3.607, 3.941], [1.193, 8.852, 5.744], [8.485, 2.285, 3.008], [9.421, 3.643, 0.724], [9.795, 6.64, 2.266], [0.514, 8.675, 8.367], [3.541, 8.061, 3.483], [3.164, 2.855, 3.612], [7.155, 4.853, 0.766], [2.919, 7.291, 6.403]], "Zr": [[1.81, 4.152, 2.815], [2.575, 9.121, 7.567], [10.465, 7.532, 6.702], [5.065, 10.487, 5.099], [2.437, 1.59, 5.26]]}}, "run_times": ["melt and quench on the learned potential PET-MAD-S 1.6 (with VASP's single points, to correct its pressure), 6 runs (99 to 102 atoms): 7,444 to 11,850 s each on 4 vCPUs (AMD EPYC).", "r²SCAN+rVV10 relaxation in VASP, 6 runs (99 to 102 atoms): 379 to 1,220 s each on 16 vCPUs (AMD EPYC).", "r²SCAN response to a field in VASP, 4 runs (99 to 102 atoms): 1,440 to 2,029 s each on 16 vCPUs (AMD EPYC).", "r²SCAN+rVV10 force constants in VASP, 4 runs (99 to 102 atoms): 436 to 1,321 s each on 16 vCPUs (AMD EPYC, Intel Xeon).", "r²SCAN+rVV10 elastic constants in VASP, 5 runs (99 to 102 atoms): 878 to 1,133 s each on 16 vCPUs (AMD EPYC).", "HSE06 levels in VASP, 4 runs (99 to 102 atoms): 156 to 303 s each on 16 vCPUs (AMD EPYC).", "r²SCAN optical spectrum in VASP, 4 runs (99 to 102 atoms): 506 to 950 s each on 16 vCPUs (AMD EPYC, Intel Xeon).", "r²SCAN+rVV10 elastic constants in VASP, with no result: 914 s on 16 vCPUs (AMD EPYC)."]}